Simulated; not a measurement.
{"formula": "Li2B4O7", "space_group": "I4_1cd", "property": "the electronic and static permittivities, Born charges and optical vibrations at Γ", "method": {"name": "the dielectric response, starting from the crystal as relaxed in revPBE+D3", "program": "our DFT code", "run_in": "revPBE+D3", "as_run": ["Our DFT code calculated the response to a field and the vibrations at Γ by perturbation theory in revPBE+D3, for the relaxed crystal."], "by_quantity": ["birefringence: revPBE+D3, of the electrons alone, at long wavelengths; in size", "refractive index: revPBE+D3, of the electrons alone, at long wavelengths"], "in_general": "Perturbation theory gives the electronic permittivity and, except in most magnets, the Born charges. Where it can't take the ground state's functional, another stands in. Harmonic vibrations give the ions' part. Against measurements, r²SCAN's electronic permittivity was typically 5% off (HSE06's 2%), at worst 31% high or 66% low, and the top frequency 3%. Across 120 crystals, r²SCAN's static permittivity was typically 4% off below 20, and 21% above. Our DFT code gives the electrons' response and force constants. A repeat uses VASP. Our own scripts take slopes where runs give only forces or Berry phases, impose symmetry and sum rules, find the modes, and apply Gonze and Lee's formulas."}, "notes": ["Our DFT code calculated the response to a field and the vibrations at Γ by perturbation theory in revPBE+D3, for the relaxed crystal."], "values": {"electronic_permittivity": 2.65, "static_permittivity": 10.4, "refractive_index": 1.627, "birefringence": 0.064, "lowest_optical_vibration_at_Γ_in_cm⁻¹": 80, "highest_vibration_at_Γ_without_the_longitudinal_shift_in_cm⁻¹": 1475, "highest_vibration_at_Γ_with_the_longitudinal_shift_in_cm⁻¹": 1475}, "structure": {"cell": {"a": 9.461, "c": 10.246}, "sites": [["Li", "16b", 0.1453, 0.1608, 0], ["B", "16b", 0.0559, 0.1119, 0.7294], ["B", "16b", 0.0897, 0.332, 0.5987], ["O", "8a", 0, 0, 0.1455], ["O", "16b", 0.0546, 0.3417, 0.0791], ["O", "16b", 0.0641, 0.18, 0.3051], ["O", "16b", 0.1424, 0.2172, 0.6624]], "relaxed_in": "revPBE+D3", "starting_structure": "a measured one from the Crystallography Open Database"}, "notes_on_the_results": {"notes": ["Electronic permittivity ε∞, with the ions held: 2.71 in the plane of a and b and 2.51 along c, with a mean of 2.65. Well below the gap and above the vibrations, the mean gives a refractive index of 1.627, and the birefringence is 0.064, with the lower index for a field along c.", "Born charges in e, as means over directions, with their range over an element's sites: Li +1.14, B +2.00 to +2.34, O −1.60 to −1.54.", "Static permittivity, with the ions free and the cell held: 11.5 in the plane of a and b and 8.27 along c, with a mean of 10.4. Of the 7.80 that the ions add to the mean, 2.53 comes from the vibration at 80 cm⁻¹ (kinetic energy 52% Li and 40% O), 0.89 from that at 139 cm⁻¹ (82% Li and 13% O) and 0.75 from that at 99 cm⁻¹ (65% Li and 28% O). The polar vibrations' mean frequency, weighted by what each adds and taken over inverse squares, is 115 cm⁻¹.", "Optical vibrations at Γ, without the longitudinal shift, run from 80 to 1475 cm⁻¹, and number 153. The lowest one's kinetic energy is 52% Li and 40% O, and the highest one's 68% B and 32% O. With the field that a long polar wave brings, the polar vibrations reach 1463 cm⁻¹ at most, so the highest frequency is still the 1475 of one that isn't polar."]}, "run_times": {"this_calculation": ["Our DFT code, revPBE+D3 DFPT Γ-point phonons, permittivity and Born charges with their ground state (52 atoms, 3×3×3 k-mesh): 19 min on 16 vCPUs (Intel Xeon)."]}}